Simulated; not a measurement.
{"formula": "La2CuMnS5", "space_group": "Cmc2_1", "property": "electric field gradients and quadrupole couplings", "method": {"name": "r²SCAN", "program": "dft", "known_error": "In our tests on 74 crystals, none a known magnet or with a U, 83 quadrupole couplings lay typically 10% from the measured ones, but small ones can be far off, and in four salts with nearly degenerate d orbitals Fe's Mössbauer splittings were mostly 1.6 to 3 times too large."}, "notes": ["The gradients are for atoms at rest. Vzz is the tensor's principal value of largest size. A coupling is the size of eQVzz/h, for the isotope's tabulated quadrupole moment Q (Stone, IAEA, INDC(NDS)-0833, 2021). A site's number counts its element's sites in the structure's order.", "The gradients are those of the magnetic state, whose order, uneven filling of the orbitals or slight distortion can give a site a gradient or an asymmetry that the structure's symmetry forbids. Where it makes a site's atoms differ, the largest is given. An NQR line leaves out the hyperfine field of that order, which would split it.", "The remaining notes are on the crystal's structure and ground state.", "Without a U, r²SCAN can turn an insulating sulfide or selenide with moments into a metal, as r²SCAN did GaV₄S₈ in our tests, though most such metals had no gap in HSE06 either.", "r²SCAN can give a metal moments that are too large, or that the real one lacks, and can choose the wrong order."], "caution": "Some of these results are doubtful; see the notes after them.", "structure": {"cell": {"a": 3.935, "b": 16.608, "c": 11.478}, "sites": [["La", "4a", 0, 0.1156, 0], ["La", "4a", 0, 0.1289, 0.3886], ["Cu", "4a", 0, 0.4358, 0.2461], ["Mn", "4a", 0, 0.2002, 0.6807], ["S", "4a", 0, 0.0585, 0.648], ["S", "4a", 0, 0.2885, 0.0355], ["S", "4a", 0, 0.3062, 0.3359], ["S", "4a", 0, 0.3495, 0.691], ["S", "4a", 0, 0.4982, 0.9203]], "relaxed_in": "r²SCAN", "starting_structure": "a calculated one from the Alexandria database"}, "values": {"sites": {"La1": {"Vzz_1e21_V_per_m2": 8.69, "asymmetry": 0.58, "isotope": "139La", "quadrupole_coupling_size_MHz": 43.3, "highest_NQR_line_MHz": 8.95}, "La2": {"Vzz_1e21_V_per_m2": 5.76, "asymmetry": 0.52, "isotope": "139La", "quadrupole_coupling_size_MHz": 28.7, "highest_NQR_line_MHz": 5.97}, "Cu": {"Vzz_1e21_V_per_m2": 4.54, "asymmetry": 0.26, "Vzz_axis": "towards a neighbouring S", "isotope": "63Cu", "quadrupole_coupling_size_MHz": 24.1, "highest_NQR_line_MHz": 12.2}, "Mn": {"Vzz_1e21_V_per_m2": -1.29, "asymmetry": 0.86, "isotope": "55Mn", "quadrupole_coupling_size_MHz": 10.3, "highest_NQR_line_MHz": 2.79}, "S1": {"Vzz_1e21_V_per_m2": 4.78, "asymmetry": 0.51, "isotope": "33S", "quadrupole_coupling_size_MHz": 8.02, "highest_NQR_line_MHz": 4.18}, "S2": {"Vzz_1e21_V_per_m2": 4.63, "asymmetry": 0.9, "isotope": "33S", "quadrupole_coupling_size_MHz": 7.77, "highest_NQR_line_MHz": 4.38}, "S3": {"Vzz_1e21_V_per_m2": -3.57, "asymmetry": 0.42, "isotope": "33S", "quadrupole_coupling_size_MHz": 5.99, "highest_NQR_line_MHz": 3.08}, "S4": {"Vzz_1e21_V_per_m2": 2.08, "asymmetry": 0.75, "isotope": "33S", "quadrupole_coupling_size_MHz": 3.5, "highest_NQR_line_MHz": 1.91}, "S5": {"Vzz_1e21_V_per_m2": 1.55, "asymmetry": 0.48, "isotope": "33S", "quadrupole_coupling_size_MHz": 2.61, "highest_NQR_line_MHz": 1.35}}}, "ground_state": {"method": "r²SCAN", "program": "dft", "energy_above_hull_meV_per_atom": 43, "magnetic_order": "ferromagnetic"}, "notes_on_the_results": {"notes": ["By Löwdin's projections, Cu's d orbitals hold 9.67 electrons, and dxy + dx²−y² − (dxz + dyz)/2 − dz² is 0.00, with z along the axis of Vzz. These counts move charge from anions to cations, so they compare only between sites with like neighbours, and to about 0.03 electron. A positive imbalance makes Vzz more positive, but uneven p orbitals, which aren't counted, often outweigh it.", "At La1, La2, Mn, S1, S2, S3, S4 and S5, a coarser mesh of k-points may change the gradient by up to a quarter, or by 0.04 × 10²¹ V/m² where it is small.", "Where the asymmetry is near 1, Vzz's sign and axis say little."]}, "run_times": {"this_property": ["r²SCAN single point with electric field gradients, 2 runs (18 atoms, spin-polarised): 2.2 min (270 k-points) and 3.8 min (640 k-points) on 16 vCPUs (AMD EPYC).", "r²SCAN single point (18 atoms, 320 k-points, spin-polarised): 2.5 min on 16 vCPUs (AMD EPYC).", "Together these used 2.3 vCPU-hours."]}}